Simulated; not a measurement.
{"formula": "CsCuCl3", "space_group": "C2/c", "property": "electric field gradients and quadrupole couplings", "method": {"name": "r²SCAN+U+rVV10 (U = 3 eV on Cu)", "program": "dft", "known_error": "In our tests on 74 crystals, none a known magnet or with a U, 83 quadrupole couplings lay typically 10% from the measured ones, but small ones can be far off, and in four salts with nearly degenerate d orbitals Fe's Mössbauer splittings were mostly 1.6 to 3 times too large."}, "notes": ["The gradients are for atoms at rest. Vzz is the tensor's principal value of largest size. A coupling is the size of eQVzz/h, for the isotope's tabulated quadrupole moment Q (Stone, IAEA, INDC(NDS)-0833, 2021). A site's number counts its element's sites in the structure's order.", "The gradients are those of the magnetic state, whose order, uneven filling of the orbitals or slight distortion can give a site a gradient or an asymmetry that the structure's symmetry forbids. Where it makes a site's atoms differ, the largest is given. An NQR line leaves out the hyperfine field of that order, which would split it.", "The remaining notes are on the crystal's structure and ground state.", "In our tests on five chlorides and bromides, the gap in r²SCAN with a U was up to 1.5 eV too narrow.", "r²SCAN+U+rVV10 can choose the wrong magnetic order, or give one to a crystal that really has none.", "With a U, an order of the d orbitals can distort a crystal far more than it really does."], "caution": "The crystal's structure or ground state is in some doubt; see the notes after the results.", "structure": {"cell": {"a": 7.172, "b": 12.145, "c": 6.054, "beta": 93.99}, "sites": [["Cs", "4e", 0, 0.3369, 0.25], ["Cu", "4a", 0, 0, 0], ["Cl", "4e", 0, 0.8517, 0.25], ["Cl", "8f", 0.2385, 0.0829, 0.214]], "relaxed_in": "r²SCAN+U+rVV10 (U = 3 eV on Cu)", "starting_structure": "a calculated one from the Materials Project"}, "values": {"sites": {"Cs": {"Vzz_1e21_V_per_m2": 5.55, "asymmetry": 0.02, "isotope": "133Cs", "quadrupole_coupling_size_MHz": 0.46, "highest_NQR_line_MHz": 0.099}, "Cu": {"Vzz_1e21_V_per_m2": -16.4, "asymmetry": 0.3, "Vzz_axis": "at 90° to its shortest bond (to Cl)", "isotope": "63Cu", "quadrupole_coupling_size_MHz": 87.0, "highest_NQR_line_MHz": 44.2}, "Cl1": {"Vzz_1e21_V_per_m2": -12.1, "asymmetry": 0.18, "isotope": "35Cl", "quadrupole_coupling_size_MHz": 23.8, "highest_NQR_line_MHz": 12.0}, "Cl2": {"Vzz_1e21_V_per_m2": 12.2, "asymmetry": 0.38, "isotope": "35Cl", "quadrupole_coupling_size_MHz": 24.1, "highest_NQR_line_MHz": 12.3}}}, "ground_state": {"method": "r²SCAN+U+rVV10", "program": "dft", "energy_above_hull_meV_per_atom": 0, "magnetic_order": "antiferromagnetic"}, "notes_on_the_results": {"notes": ["By Löwdin's projections, Cu's d orbitals hold 9.42 electrons, and dxy + dx²−y² − (dxz + dyz)/2 − dz² is −0.53, with z along the axis of Vzz. These counts move charge from anions to cations, so they compare only between sites with like neighbours, and to about 0.03 electron. A positive imbalance makes Vzz more positive, but uneven p orbitals, which aren't counted, often outweigh it.", "The remaining notes are on the crystal's structure and ground state.", "The crystal's relaxation began in space group P6_3mc with 10 atoms in the primitive cell, and didn't keep that symmetry.", "The electrons with a U may settle in several states, and this is the lowest that a search found in this cell."]}, "run_times": {"this_property": ["r²SCAN+U+rVV10 single point with electric field gradients (20 atoms, 72 k-points, spin-polarised): 38 s on 16 vCPUs (AMD EPYC).", "r²SCAN+U+rVV10 single point (20 atoms, 72 k-points, spin-polarised): 52 s on 16 vCPUs (AMD EPYC).", "Together these used 24 vCPU-minutes."]}}